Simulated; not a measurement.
{"formula": "CuGaSeS", "space_group": "Cc", "property": "surface energy and band edges", "of": {"face": "(0 1 0)", "termination": "Cu, with GaSeS at 0.14 Å beneath it as cut"}, "method": {"name": "r²SCAN on a slab, with HSE06 for the band edges that are marked so", "program": "dft", "known_error": "In our tests on ten faces, ionisation energies were on average 0.4 eV off in HSE06 and 0.8 in r²SCAN, and up to 1.1 and 1.7 too low (MgO), and seven faces' affinities 0.3 and 0.4 eV off on average, and up to 0.9 and 1.2; the surface energy is untested."}, "notes": ["The cut breaks 4.8 Cu–S (2.27 Å) and 4.8 Ga–Se (2.41 Å) bonds per nm², for the two new faces together.", "The slab is bare and stoichiometric. A learned potential (PET-OMat) chose its cut and starting positions, from which r²SCAN relaxed it, with its middle held. A reconstruction may have been missed.", "The remaining notes are on the crystal's structure and ground state.", "r²SCAN puts Cu's and Ag's filled d levels too high, so such a compound's gap is typically 0.6 to 1.1 eV too narrow, and can close."], "structure": {"cell": {"a": 7.725, "b": 7.727, "c": 6.614, "beta": 125.33}, "sites": [["Cu", "4a", 0, 0.1403, 0], ["Ga", "4a", 0.0201, 0.3806, 0.5007], ["Se", "4a", 0.1366, 0.1216, 0.7502], ["S", "4a", 0.139, 0.3764, 0.2509]], "relaxed_in": "r²SCAN", "starting_structure": "a calculated one from the Open Quantum Materials Database", "slab": {"atoms": 40, "thickness_A": 19.3, "surface_cell": {"a": 6.61, "b": 6.66, "gamma": 108.8}}}, "values": {"surface_energy_J_per_m2": 0.49, "ionisation_energy_eV": 5.19, "electron_affinity_eV": 4.29, "ionisation_energy_hse06_eV": 5.81, "electron_affinity_hse06_eV": 4.07, "gap_at_face_eV": 0.9, "tensile_surface_stress_averaged_over_directions_N_per_m": 0.4, "outer_atoms_move_out_from_slab_middle_A": {"Cu": -0.62}}, "ground_state": {"method": "r²SCAN", "program": "dft", "energy_above_hull_meV_per_atom": 5, "magnetic_order": "none"}, "notes_on_the_results": {"notes": ["Another cut of this face gives 0.46 J/m²."]}, "run_times": {"this_property": ["The learned potential PET-OMat, first guess at the structure, which DFT may not use (8 atoms): 7 s on 4 vCPUs (Intel Xeon).", "The learned potential PET-OMat, screening and relaxations of candidate slabs, 3 runs (at most 128 atoms): from 55 s (1 face) to 4.8 min (14 faces) on 16 vCPUs (AMD EPYC), summing to 6.8 min.", "r²SCAN relaxation in a fixed cell, 10 runs (cell with vacuum): from 19 s (24 atoms, 20 k-points, 4 steps) to 88 s (40 atoms, 20 k-points, 5 steps) on 16 vCPUs, summing to 7.1 min.", "r²SCAN single point, 13 runs (cell with vacuum): from 18 s (24 atoms, 25 k-points) to 92 s (40 atoms, 30 k-points) on 16 vCPUs, summing to 7.9 min.", "r²SCAN single point, 8 runs: from 29 s (24 atoms, 9 k-points, cell with vacuum) to 73 s (8 atoms, 210 k-points) on 4 vCPUs (Intel Xeon), summing to 6.7 min.", "r²SCAN single point with band energies, 5 runs (40 atoms, cell with vacuum): from 55 s (25 k-points, bands at 20 k-points) to 1.9 min (30 k-points, bands at 29 k-points) on 16 vCPUs, summing to 6.6 min.", "r²SCAN single point with band energies, 2 runs (8 atoms, bands at 1 k-point): 18 s (100 k-points) and 20 s (128 k-points) on 4 vCPUs (Intel Xeon).", "HSE06 single point (8 atoms, 100 k-points): 23 s on 16 vCPUs (AMD EPYC).", "HSE06 single point, 5 runs (24 atoms, 9 k-points, cell with vacuum): 36 to 49 s each on 16 vCPUs (AMD EPYC), summing to 3.5 min.", "Together these used 9.1 vCPU-hours.", "These runs were for 5 cuts of its faces together."]}}